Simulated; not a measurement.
{"material": "amorphous H₄₀C₃₅Si₂₅ at 1.999 g/cm³", "family": "covalent amorphous films", "design": {"base": "C", "second": "Si", "second_percent": 25, "third": "H", "third_percent": 40, "fourth": null, "fourth_percent": 0, "packing": 89}, "nominal_atomic_percent": {"C": 35.0, "H": 40.0, "Si": 25.0}, "method": "One cell of this glass, which learned potentials quenched from the melt and DFT then relaxed. One cell's values scatter about the glass's. Springs hindered gas molecules from forming while it was hot, and where there is Si they also hinder any O from bonding to C or H. The density is an input. So fast a quench leaves far more dangling bonds than a real film has, and the composition may really crystallise or unmix. VASP then calculated the cells in r²SCAN+rVV10 at one k-point, without spin. A cell counts as relaxed if no force is over 0.15 eV/Å. A learned potential proposes how the ions follow a strain or a field, and directions in which it slides are pinned. That can leave one cell's modulus a fifth too high. The moduli are Voigt's averages, an upper bound. Neighbours are counted within 0.4 Å of the sum of their covalent radii but not across four-membered rings, and their means are over the atoms other than hydrogen. The mean bond length averages each kind of bond's median, and leaves out bonds to hydrogen. The formation energy is from the elements' crystals and molecules, whose runs had their own cutoff and k-meshes, with no correction. The electrons' responses are plain r²SCAN's. The spectrum is of independent electrons on a finer mesh, with the empty bands raised by HSE06's shift. The index is at 633 nm, from ε∞ in a finite field, with that spectrum's dispersion. A defect's absorption can pull a cell's index below √ε∞.", "check_against_measurements": {"summary": "Against measurements on deposited films, at their measured densities, this method's mean error, and its root-mean-square error in a change, were: Young's modulus 15% high and 31% (9 cases, and 4 with no value); index 31% high and 76% (10 cases, and 7 with no value); dielectric constant κ 4% low and 23% (13 cases, and 1 with no value). Over amorphous materials of all sorts, they were 1% high and 2% for 50 bond lengths, and 1% high and 13% for 53 coordination numbers. The index did no better than predicting no change. No formation energy or thermal conductivity was compared.", "properties": {"Young's modulus": {"bar": "missed, with an error in a change of 31%, against a bar of 22% and 143% for predicting no change", "least_change_taken_as_resolved": "37%"}, "dielectric constant κ": {"bar": "missed, with an error in a change of 23%, against a bar of 15% and 40% for predicting no change", "least_change_taken_as_resolved": "27%"}, "mean bond length": {"bar": "missed, with an error in a change of 2.7% among films, against a bar of 2% and 22% for predicting no change", "least_change_taken_as_resolved": "4%"}, "mean coordination number": {"bar": "missed, with an error in a change of 13% (15% among films), against a bar of 10% and 69% for predicting no change", "least_change_taken_as_resolved": "17%"}}, "failed": {"refractive index": "an error in a change of 76%, against a bar of 3.5% and 18% for predicting no change"}}, "atoms_in_the_cell": {"C": 49, "H": 56, "Si": 35}, "density_g_per_cm3": 1.999, "youngs_modulus_gpa": 119.533, "mean_coordination": 3.952, "mean_bond_length_angstrom": 1.877, "formation_energy_ev_per_atom": -0.04, "pressure_gpa": -0.066, "static_dielectric_constant": 6.095, "refractive_index": 2.082, "bulk_modulus_gpa": 66.327, "shear_modulus_gpa": 49.82, "electronic_dielectric_constant": 4.32, "hse06_gap_between_levels_at_gamma_ev": 1.852, "failures": [], "structure_from_the_learned_potential": {"cubic_cell_side_angstrom": 11.058, "positions_angstrom": {"C": [[7.215, 7.569, 5.338], [10.258, 10.001, 2.182], [2.181, 10.82, 2.432], [3.73, 5.031, 1.416], [4.614, 8.934, 1.488], [2.867, 2.697, 3.469], [4.841, 2.776, 9.237], [6.03, 0.333, 0.381], [1.842, 1.004, 5.323], [4.925, 7.905, 7.486], [6.138, 0.449, 8.403], [6.591, 10.766, 5.537], [6.567, 3.51, 0.661], [2.077, 6.039, 9.078], [1.342, 7.854, 2.003], [10.203, 7.408, 6.406], [0.981, 8.929, 4.573], [3.054, 10.625, 10.479], [7.104, 6.029, 8.063], [8.938, 6.401, 0.686], [9.498, 7.04, 3.365], [7.256, 9.266, 2.806], [5.722, 3.243, 3.094], [4.688, 2.182, 5.932], [5.8, 5.015, 5.56], [10.885, 1.919, 7.509], [7.51, 2.625, 5.446], [3.988, 8.734, 4.385], [8.746, 4.08, 2.796], [9.491, 0.181, 5.123], [6.442, 6.235, 2.574], [10.641, 2.73, 4.56], [7.656, 8.973, 7.966], [2.389, 2.553, 0.73], [0.784, 4.77, 2.733], [7.354, 4.17, 10.579], [0.167, 9.894, 7.479], [9.283, 9.846, 4.976], [8.816, 5.037, 5.808], [4.196, 7.221, 4.255], [3.831, 2.018, 0.953], [10.902, 2.002, 3.135], [2.075, 4.182, 5.822], [4.966, 0.337, 3.279], [7.894, 1.139, 2.834], [10.266, 6.536, 0.667], [7.286, 2.926, 6.988], [10.566, 3.505, 0.257], [2.929, 11.009, 5.787]], "H": [[8.282, 10.509, 9.988], [2.322, 7.583, 2.392], [7.356, 8.96, 9.014], [1.845, 6.765, 8.302], [0.911, 10.683, 7.453], [10.16, 1.401, 8.127], [4.893, 5.158, 6.155], [10.615, 2.975, 7.514], [9.717, 1.129, 0.895], [2.945, 5.457, 8.774], [2.218, 2.926, 10.775], [3.822, 6.852, 3.302], [3.587, 6.701, 5.002], [2.751, 5.031, 5.706], [11.02, 5.474, 5.082], [1.226, 5.375, 9.223], [2.301, 6.559, 10.009], [7.156, 5.235, 10.593], [9.604, 4.928, 6.56], [10.238, 9.805, 1.101], [3.808, 2.411, 9.136], [10.924, 2.516, 11.029], [5.229, 10.923, 8.573], [8.361, 6.597, 10.851], [9.609, 5.127, 9.37], [2.461, 8.419, 6.679], [6.833, 7.931, 0.472], [3.142, 0.135, 9.551], [5.322, 9.202, 9.929], [9.781, 7.407, 7.409], [0.588, 9.095, 8.094], [3.526, 6.086, 1.61], [7.88, 1.725, 10.055], [8.142, 2.649, 7.605], [0.308, 4.19, 11.023], [1.477, 7.923, 0.921], [3.058, 0.066, 6.872], [4.268, 7.219, 6.961], [10.355, 10.279, 8.009], [8.523, 0.376, 7.376], [6.931, 3.869, 9.618], [3.648, 4.929, 0.329], [11.053, 6.73, 6.446], [6.29, 5.843, 8.759], [9.203, 2.868, 9.149], [8.026, 6.109, 8.631], [8.725, 8.797, 7.967], [4.839, 9.128, 4.951], [10.792, 6.778, 10.801], [0.8, 1.829, 7.996], [4.744, 3.864, 9.311], [4.748, 7.764, 8.552], [1.029, 7.835, 4.466], [4.601, 8.917, 7.251], [1.644, 4.235, 6.823], [2.412, 9.76, 10.304]], "Si": [[8.932, 3.616, 4.649], [4.839, 0.438, 5.163], [0.911, 9.493, 2.77], [10.709, 9.073, 5.864], [5.683, 2.126, 7.66], [7.24, 4.785, 6.734], [7.27, 10.652, 7.279], [9.183, 3.933, 10.143], [8.976, 6.757, 5.178], [0.075, 6.509, 2.323], [1.645, 1.277, 3.448], [0.678, 4.32, 4.571], [4.393, 2.004, 2.707], [2.571, 0.659, 0.829], [5.949, 6.491, 4.404], [3.918, 9.887, 2.838], [6.17, 8.043, 1.802], [7.173, 0.436, 10.013], [5.833, 3.29, 4.9], [9.086, 8.884, 3.023], [4.771, 9.961, 0.019], [10.485, 3.577, 2.119], [6.728, 7.615, 7.168], [2.368, 3.881, 2.104], [8.289, 5.907, 2.381], [2.568, 9.231, 5.441], [9.683, 0.763, 2.335], [5.352, 2.166, 11.039], [7.83, 0.979, 4.755], [5.525, 4.659, 1.893], [7.368, 2.882, 2.269], [6.554, 11.01, 2.24], [2.92, 2.609, 5.347], [11.001, 1.311, 5.741], [7.345, 9.304, 4.707]]}}, "structure_relaxed_by_dft": {"cubic_cell_side_angstrom": 11.058, "positions_angstrom": {"C": [[7.223, 7.572, 5.322], [10.241, 9.981, 2.188], [2.17, 10.809, 2.432], [3.719, 5.026, 1.4], [4.59, 8.915, 1.47], [2.858, 2.693, 3.469], [4.827, 2.758, 9.242], [6.004, 0.338, 0.369], [1.844, 1.001, 5.335], [4.937, 7.971, 7.454], [6.115, 0.422, 8.383], [6.605, 10.765, 5.517], [6.557, 3.503, 0.655], [2.152, 6.094, 9.102], [1.353, 7.836, 2.03], [10.218, 7.405, 6.403], [0.973, 8.938, 4.58], [3.058, 10.623, 10.468], [7.068, 6.046, 8.071], [8.924, 6.417, 0.681], [9.492, 7.027, 3.354], [7.241, 9.25, 2.768], [5.71, 3.229, 3.092], [4.687, 2.175, 5.928], [5.788, 5.014, 5.562], [10.961, 1.947, 7.572], [7.486, 2.63, 5.446], [3.981, 8.722, 4.371], [8.737, 4.071, 2.806], [9.482, 0.207, 5.22], [6.429, 6.22, 2.578], [10.634, 2.726, 4.581], [7.703, 8.984, 7.927], [2.352, 2.549, 0.724], [0.769, 4.758, 2.734], [7.327, 4.174, 10.56], [0.209, 9.885, 7.526], [9.288, 9.903, 5.082], [8.797, 5.038, 5.819], [4.181, 7.204, 4.247], [3.801, 2.002, 0.951], [10.889, 1.976, 3.151], [2.078, 4.184, 5.832], [4.962, 0.326, 3.269], [7.893, 1.129, 2.832], [10.26, 6.557, 0.671], [7.276, 2.913, 6.999], [10.538, 3.507, 0.255], [2.945, 10.999, 5.798]], "H": [[8.269, 10.514, 9.979], [2.314, 7.58, 2.484], [7.417, 8.975, 8.984], [1.895, 6.804, 8.314], [0.967, 10.667, 7.504], [10.244, 1.424, 8.204], [4.869, 5.159, 6.146], [10.696, 3.009, 7.588], [9.727, 1.104, 0.873], [2.999, 5.489, 8.772], [2.181, 2.907, 10.761], [3.84, 6.837, 3.274], [3.551, 6.684, 4.984], [2.754, 5.04, 5.72], [11.002, 5.472, 5.092], [1.297, 5.443, 9.3], [2.427, 6.635, 10.01], [7.121, 5.244, 10.582], [9.59, 4.948, 6.574], [10.258, 9.802, 1.097], [3.797, 2.368, 9.146], [10.901, 2.518, 11.017], [5.22, 10.864, 8.533], [8.345, 6.586, 10.839], [9.605, 5.133, 9.35], [2.46, 8.38, 6.666], [6.803, 7.898, 0.45], [3.159, 0.147, 9.543], [5.355, 9.188, 9.923], [9.798, 7.352, 7.41], [0.625, 9.063, 8.121], [3.511, 6.088, 1.565], [7.855, 1.735, 10.009], [8.134, 2.624, 7.614], [0.279, 4.208, 11.039], [1.533, 7.872, 0.949], [3.079, 0.058, 6.889], [4.277, 7.278, 6.932], [10.398, 10.27, 8.068], [8.514, 0.438, 7.405], [6.903, 3.859, 9.598], [3.648, 4.895, 0.31], [0.019, 6.728, 6.399], [6.214, 5.881, 8.733], [9.182, 2.872, 9.127], [7.975, 6.122, 8.673], [8.774, 8.797, 7.901], [4.852, 9.127, 4.906], [10.792, 6.789, 10.801], [0.891, 1.845, 8.035], [4.706, 3.848, 9.324], [4.754, 7.848, 8.526], [1.009, 7.839, 4.477], [4.631, 8.987, 7.197], [1.638, 4.239, 6.835], [2.389, 9.777, 10.274]], "Si": [[8.92, 3.615, 4.66], [4.845, 0.437, 5.153], [0.904, 9.483, 2.775], [10.735, 9.082, 5.9], [5.665, 2.112, 7.657], [7.216, 4.778, 6.757], [7.29, 10.666, 7.267], [9.161, 3.939, 10.127], [8.972, 6.76, 5.183], [0.078, 6.496, 2.327], [1.635, 1.269, 3.455], [0.676, 4.322, 4.577], [4.382, 1.995, 2.702], [2.538, 0.656, 0.821], [5.94, 6.487, 4.41], [3.895, 9.887, 2.83], [6.137, 8.006, 1.785], [7.151, 0.437, 9.992], [5.818, 3.291, 4.9], [9.03, 8.797, 2.866], [4.764, 9.949, 11.056], [10.473, 3.56, 2.123], [6.739, 7.634, 7.151], [2.357, 3.876, 2.093], [8.274, 5.88, 2.373], [2.572, 9.22, 5.442], [9.67, 0.751, 2.321], [5.328, 2.16, 11.043], [7.82, 0.994, 4.751], [5.512, 4.646, 1.891], [7.36, 2.876, 2.271], [6.542, 11.012, 2.223], [2.921, 2.608, 5.347], [11.04, 1.341, 5.798], [7.378, 9.301, 4.686]]}}, "run_times": ["melt and quenches on learned NEPs in LAMMPS, and an anneal on PET-MAD-S 1.6, 6 runs (140 atoms): 6,398 to 6,621 s each on 4 vCPUs (AMD EPYC).", "r²SCAN+rVV10 relaxation in VASP, 5 runs (140 atoms): 347 to 791 s each on 16 vCPUs (AMD EPYC, Intel Xeon).", "r²SCAN response to a field in VASP, 4 runs (140 atoms): 634 to 2,585 s each on 16 vCPUs (AMD EPYC, Intel Xeon).", "r²SCAN+rVV10 force constants in VASP, 4 runs (140 atoms): 677 to 1,397 s each on 16 vCPUs (AMD EPYC, Intel Xeon).", "r²SCAN+rVV10 elastic constants in VASP, 5 runs (140 atoms): 937 to 1,508 s each on 16 vCPUs (AMD EPYC).", "HSE06 levels in VASP, 4 runs (140 atoms): 94 to 544 s each on 16 vCPUs (AMD EPYC).", "r²SCAN optical spectrum in VASP, 4 runs (140 atoms): 329 to 604 s each on 16 vCPUs (AMD EPYC, Intel Xeon)."]}